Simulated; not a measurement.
{"formula": "VNiIr6", "space_group": "Fmmm", "property": "electric field gradients and quadrupole couplings", "method": {"name": "r²SCAN", "program": "our DFT code", "known_error": "These runs use's own PAW data, which differ from the ground state's."}, "notes": ["The gradients are for atoms at rest. Vzz is the tensor's principal value of largest size. A coupling is the size of eQVzz/h, for the isotope's tabulated quadrupole moment Q (Stone, IAEA, INDC(NDS)-0833, 2021). A site's number counts its element's sites in the structure's order.", "Spin–orbit coupling is left out, which can move the gradients at and beside Ir. In our tests it moved some heavy elements' by next to nothing, and Bi's in Bi₂Se₃ by over half."], "caution": "Some of these results are doubtful; see the notes after them.", "structure": {"cell": {"a": 5.403, "b": 7.502, "c": 10.756}, "sites": [["V", "4a", 0, 0, 0], ["Ni", "4b", 0, 0, 0.5], ["Ir", "8i", 0, 0, 0.2528], ["Ir", "16j", 0.25, 0.25, 0.122]], "relaxed_in": "r²SCAN", "starting_structure": "a calculated one from the Alexandria database"}, "values": {"sites": {"V": {"Vzz_1e21_V_per_m2": 2.79, "asymmetry": 0.64, "isotope": "51V", "quadrupole_coupling_size_MHz": 3.51, "highest_NQR_line_MHz": 0.72}, "Ni": {"Vzz_1e21_V_per_m2": -2.47, "asymmetry": 0.63, "isotope": "61Ni", "quadrupole_coupling_size_MHz": 9.68, "highest_NQR_line_MHz": 5.15}, "Ir1": {"Vzz_1e21_V_per_m2": -2.64, "asymmetry": 0.54, "Vzz_axis": "along c (along its bonds to Ni and V)", "isotope": "191Ir", "quadrupole_coupling_size_MHz": 52.1, "highest_NQR_line_MHz": 27.3}, "Ir2": {"Vzz_1e21_V_per_m2": 7.32, "asymmetry": 0.09, "Vzz_axis": "at 90° to its shortest bond (to Ir)", "isotope": "191Ir", "quadrupole_coupling_size_MHz": 144, "highest_NQR_line_MHz": 72.3}}}, "ground_state": {"method": "r²SCAN", "program": "our DFT code", "energy_above_hull_meV_per_atom": 90, "magnetic_order": "none"}, "notes_on_the_results": {"notes": ["By Löwdin's projections in our DFT code, Ir1's d orbitals hold 7.86 electrons, and dxy + dx²−y² − (dxz + dyz)/2 − dz² is −0.11, with z along the axis of Vzz; Ir2's d orbitals hold 7.90 electrons, and dxy + dx²−y² − (dxz + dyz)/2 − dz² is +0.02, with z along the axis of Vzz. These counts move charge from anions to cations, so they compare only between sites with like neighbours, and to about 0.03 electron. A positive imbalance makes Vzz more positive, but uneven p orbitals, which aren't counted, often outweigh it.", "The gradient at Ir1 and Ir2 is less sure than the known error says.", "The gradient at Ni is less sure than the known error says. In our repeats of gradients over 0.3 × 10²¹ V/m² that passed our other checks, our DFT code's and VASP's sizes differed by over a quarter at 17 of 48 sites of Ni, against 4% of the sites of most other elements.", "At V and Ni, a coarser mesh of k-points may change the gradient by up to a quarter, or by 0.04 × 10²¹ V/m² where it is small."]}, "run_times": {"this_property": ["Our DFT code, r²SCAN single point with electric field gradients (8 atoms, 3,888 k-points): 60 s on 4 vCPUs (AMD EPYC).", "Our DFT code, r²SCAN single point with electric field gradients on a coarser k-mesh as a check (8 atoms, 1,728 k-points): 1.8 min on 4 vCPUs (Intel Xeon).", "Our DFT code, r²SCAN single point (8 atoms, 972 k-points): 93 s on 4 vCPUs (Intel Xeon).", "Together these used 17 vCPU-minutes."]}}